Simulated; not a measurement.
{"formula": "La2ScPt3Al4", "space_group": "P-4m2", "property": "plasma frequency and Fermi velocity", "method": {"name": "r²SCAN", "program": "The DFT code and BoltzTraP2 26.3.1", "known_error": "In our tests on 28 metals, its plasma frequencies missed the measured ones by 13% in the median and were mostly too high, most of all in the magnets Fe and FeSn, at 1.7 and 2.6 times the measured."}, "notes": ["BoltzTraP2 interpolated the bands from 105 irreducible k-points. The sums over the Fermi surface are at 300 K, without spin–orbit coupling. The plasma frequency is Drude's, unscreened. All electrons are taken to have one mean free path λ, which isn't calculated. Correlations that make electrons heavier are left out."], "values": {"plasma_frequency_eV": 3.81, "rms_fermi_velocity_1e5_m_per_s": 4.14, "resistivity_times_mean_free_path_1e-16_ohm_m2": 15.1, "lowest_plasma_frequency_eV": 1.82, "highest_plasma_frequency_eV": 4.49, "resistivity_times_mean_free_path_along_best_axis_1e-16_ohm_m2": 11.1, "resistivity_times_mean_free_path_along_worst_axis_1e-16_ohm_m2": 54.5}, "structure": {"cell": {"a": 4.282, "c": 11.23}, "sites": [["La", "2g", 0, 0.5, 0.2632], ["Sc", "1a", 0, 0, 0], ["Pt", "1b", 0.5, 0.5, 0], ["Pt", "2g", 0, 0.5, 0.6231], ["Al", "1c", 0.5, 0.5, 0.5], ["Al", "1d", 0, 0, 0.5], ["Al", "2g", 0, 0.5, 0.8452]], "relaxed_in": "r²SCAN", "starting_structure": "a calculated one from the Alexandria database"}, "ground_state": {"method": "r²SCAN", "program": "dft", "energy_above_hull_meV_per_atom": 110, "magnetic_order": "none"}, "notes_on_the_results": {"notes": ["The plasma frequency is 4.49 eV in the ab plane and 1.82 along c, with a root mean square of 3.81. On their own k-mesh, these sums have 0.67 states per eV and atom at the Fermi level.", "The resistivity times λ is 11.1 × 10⁻¹⁶ Ω m² in the ab plane and 54.5 along c, with a harmonic mean of 15.1."]}, "run_times": {"this_property": ["r²SCAN single point with band energies (10 atoms, 256 k-points, bands at 50 k-points): 21 s on 4 vCPUs (AMD EPYC).", "r²SCAN single point with band energies, 2 runs (10 atoms, 256 k-points): 13 s (bands at 105 k-points) and 23 s (bands at 320 k-points) on 16 vCPUs (AMD EPYC).", "BoltzTraP2, band interpolation and Boltzmann transport, 2 runs (10 atoms, 9 bands): 3 s (50 irreducible k-points) and 4 s (105 irreducible k-points) on 4 vCPUs (AMD EPYC).", "Together these used 11 vCPU-minutes."]}}